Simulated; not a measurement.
{"formula": "CeBr3Cl", "space_group": "C2/m", "property": "spin–orbit splittings at the band edges", "method": {"name": "r²SCAN with spin–orbit coupling", "program": "dft", "known_error": "In our tests on 11 semiconductors with no atom heavier than tellurium, r²SCAN's split-off energies were typically 5% under the measured ones (in Carrier and Wei, arXiv:cond-mat/0403409), while its gaps are usually too narrow, and its spin splittings have had only one test against measurement (Sakano et al., arXiv:1205.3005)."}, "notes": ["The bands, and so the gap, were made self-consistent with spin–orbit coupling, with no atom moved.", "The crystal has an inversion, which with time reversal keeps every level twofold, so no band's spins are split.", "Coordinates of k are in the reciprocal axes of the conventional cell."], "caution": "The crystal's structure or ground state is in some doubt; see the notes after the results.", "values": {"r²SCAN_gap_without_the_coupling_eV": 1.01, "r²SCAN_gap_with_the_coupling_eV": 0.88, "valence_top_at": "near k = (0.17, 0, 0.25)", "conduction_bottom_at": "near k = (0.67, 0, −0.33)", "valence_spin_splitting_meV": 0, "valence_spin_splitting_coefficient_α_eV_Å": 0, "conduction_spin_splitting_meV": 0, "conduction_spin_splitting_coefficient_α_eV_Å": 0}, "structure": {"cell": {"a": 10.827, "b": 8.85, "c": 6.864, "beta": 97.58}, "sites": [["Ce", "4i", 0.1928, 0, 0.4427], ["Br", "4i", 0.3304, 0, 0.1497], ["Br", "8j", 0.1312, 0.3071, 0.3213], ["Cl", "4i", 0.0569, 0, 0.7448]], "relaxed_in": "r²SCAN+rVV10", "starting_structure": "a calculated one, made by putting other elements into a structure from the Materials Project or the Crystallography Open Database and relaxing it with the learned potential PET-OMat"}, "ground_state": {"method": "r²SCAN+rVV10", "program": "dft", "energy_above_hull_meV_per_atom": 39, "magnetic_order": "none"}, "notes_on_the_results": {"notes": ["Without the coupling, neither edge is a threefold level that lies clear of the other bands, so no split-off energy is given.", "The remaining notes are on the crystal's structure and ground state.", "At its size, the gap in r²SCAN+rVV10 is typically 20 to 40% too narrow, by our tests, and can be under half the real one."]}, "run_times": {"this_property": ["r²SCAN single point, 2 runs (10 atoms): 7 s (30 k-points) and 10 s (147 k-points) on 4 vCPUs.", "r²SCAN single point with band energies (10 atoms, 30 k-points, bands at 77 k-points): 6 s on 16 vCPUs (AMD EPYC).", "r²SCAN single point with band energies, 2 runs (10 atoms, 30 k-points): 11 s (bands at 31 k-points) and 11 s (bands at 30 k-points) on 4 vCPUs.", "r²SCAN+SOC single point with band energies (10 atoms, 30 k-points, with a search for the band edges over many further k-points): 11 s on 16 vCPUs (AMD EPYC).", "Together these used 7.1 vCPU-minutes."]}}